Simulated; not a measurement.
{"material": "Al0.67Sc0.33N with Y on 16.7% of the cation sites, as a (0001) film at +1% biaxial strain", "series": ["Wurtzites with 8 Y on cation sites, in a cell of 48 formula units, as a film at +1% strain: the host changes", "Al0.67Sc0.33N with 8 X on cation sites, in a cell of 48 formula units, as a film at +1% strain: the element X changes", "Al0.67Sc0.33N with n Y on cation sites, in a cell of 48 formula units, as a film at +1% strain: the number n changes", "Al0.67Sc0.33N with 8 Y on cation sites, in a cell of 48 formula units, as a film: the strain changes"], "method": "Plane-wave PAW DFT in our DFT code, with static nuclei, in a neutral periodic cell of 48 formula units, Al24Sc16Y8N48. Structures were searched with the learned potential PET-MAD, which also proposed the steps, and relaxed on r²SCAN+rVV10's forces at the k-point (¼, ¼, ¼). Values in r²SCAN, PBEsol and LDA are each relaxed again in that functional, on its own lattice, and HSE06's are single points on the r²SCAN+rVV10 structures. Energies, gaps and charges are taken on four k-points that include Γ, after a search for lower electronic states, which also tries spin in the main method, and in the others if the gap is narrow. A gap is between the last filled and the first empty level there, a defect's included. The smooth cutoff is centred at 570 eV, or 510 eV in HSE06. The film is a bulk cell with no surfaces, whose plane is held at this strain from the same composition's stress-free wurtzite phase (positive is tensile). Its height is free. The cations are in one fixed quasi-random arrangement. Coordinations are Hoppe's effective ones, with their weighted bond lengths. The dopants' and vacancies' sites aren't searched again in the reversed state, so it can differ in energy. Uniform reversal is a climbing elastic band on which the columns of atoms along c are held in step. The atoms are otherwise free. A barrier is its top over the starting state. That top wasn't tested for a second unstable direction, so a lower way may lie beside it. The polarisation is half the charge that a reversal moves along c, by Berry phases. Those phases, and the images' and the reversed state's energies, are at (¼, ¼, ¼). The steepest slope is the field along c at which the band's own path would run downhill throughout. Nothing is relaxed in a field, so it only estimates the intrinsic coercive field. Real films switch by nuclei and moving walls, at lower fields. The free path holds no atoms, and its barrier depends on the cell's size. It was searched with PET-MAD, on which its way between the saddles rests. The other methods have only the saddle that is highest in the main one.", "known_errors": ["The checks against measurements give mean differences, for r²SCAN+rVV10 unless another method is named. Our marks were set beforehand. A value's is in brackets, and changes between compositions or stresses have to be within 50% of their size, with 80% going the right way.", "The polarisation, against the remanent one of AlScN, AlBN, AlYN, AlGdN, GaScN and ZnMgO films: 7% off on 15 values (mark 10%); the changes are 37% off; 6 of 6 go the right way. This met our marks.", "The steepest slope of a uniform reversal's energy against its polarisation, in stress-free cells, against alloy films' coercive fields: 4.0 times as large on 9 values (mark 50%). This missed our marks. In clamped AlScN it's 6 times. Films switch by nuclei and moving walls.", "That slope's relative changes, against those of coercive fields: the changes are 39% off; 12 of 14 go the right way. This met our marks.", "Barriers have no measured values. Other dopants weren't checked, nor the effects of vacancies.", "VASP's r²SCAN+rVV10 differs by 1% on 6 barriers (of 228 meV per formula unit on average).", "In undoped crystals, on 24 barriers (of 409 meV per formula unit on average), the differences from the RPA are 3% for r²SCAN+rVV10, 4% for r²SCAN, 8% for PBEsol, 4% for LDA and 2% for HSE06.", "The free path is searched twice, the second time harder, and the lower sound one is kept. ", "Our DFT code warns that the Berry phases' mesh is coarse, but 2×2×4 k-points changed 7 polarisations by 0.2% at most.", "Another quasi-random arrangement of the dopants changed 12 uniform barriers by 4% on average, and 19 meV per formula unit at most."], "starting_state": {"r²SCAN+rVV10": {"a_A": 3.438, "c_A": 4.928, "c_over_a": 1.433, "mean_u": 0.4167, "least_and_most_buckling_of_a_column_A": [0.16, 0.6], "volume_per_cation_site_A3": 25.22, "by_element": {"Al": {"coordination": 3.9, "bond_A": 1.926, "bader_charge_e": 2.48}, "Sc": {"coordination": 4.1, "bond_A": 2.113, "bader_charge_e": 1.88}, "Y": {"coordination": 4.2, "bond_A": 2.247, "bader_charge_e": 1.97}, "N": {"coordination": 3.6, "bond_A": 2.003, "bader_charge_e": -2.2}}, "mean_stress_in_the_plane_GPa": 2.0}, "gap_eV": {"r²SCAN+rVV10": 2.91, "HSE06": 3.7}}, "uniform_reversal": {"by the layered hexagonal structure": {"motion": "Each buckled layer flattens, and buckles the other way.", "barrier_meV_per_formula_unit": {"r²SCAN+rVV10": 131.5, "r²SCAN": 143.6, "PBEsol": 93.0, "LDA": 85.5, "HSE06": 128.9}, "polarisation_uC_per_cm2": {"r²SCAN+rVV10": 81.4, "r²SCAN": 83.7, "PBEsol": 76.2, "LDA": 73.9}, "steepest_slope_as_a_field_there_and_back_MV_per_cm": {"r²SCAN+rVV10": [14.8, 15.2], "r²SCAN": [15.6, 16.0], "PBEsol": [11.3, 11.5], "LDA": [11.0, 11.2]}, "reversed_state's_energy_meV_per_formula_unit": {"r²SCAN+rVV10": -0.2, "r²SCAN": -0.4, "PBEsol": 0.4, "LDA": 0.8}, "r²SCAN+rVV10": {"anions'_mean_travel_against_the_cations_A": 0.823, "effective_charge_of_an_anion_over_that_travel_e": -3.12, "images": {"charge_switched_uC_per_cm2": [0.0, 5.6, 13.5, 24.9, 41.1, 60.8, 81.9, 102.9, 122.2, 137.9, 149.2, 157.0, 162.8], "energy_meV_per_formula_unit": [0.0, 5.8, 22.3, 48.6, 84.3, 117.3, 130.8, 117.5, 84.8, 49.6, 22.9, 5.9, -0.2], "largest_force_left_eV_per_A": 0.03}}, "top": {"r²SCAN+rVV10": {"a_A": 3.438, "c_A": 4.597, "c_over_a": 1.337, "mean_u": 0.5007, "least_and_most_buckling_of_a_column_A": [-0.02, 0.02], "volume_per_cation_site_A3": 23.53, "by_element": {"Al": {"coordination": 3.6, "bond_A": 1.912, "bader_charge_e": 2.5}, "Sc": {"coordination": 4.5, "bond_A": 2.101, "bader_charge_e": 1.87}, "Y": {"coordination": 4.7, "bond_A": 2.223, "bader_charge_e": 1.94}, "N": {"coordination": 3.7, "bond_A": 2.001, "bader_charge_e": -2.19}}, "mean_stress_in_the_plane_GPa": -11.5}, "gap_eV": {"r²SCAN+rVV10": 1.34, "HSE06": 2.04}}}}, "lowest_free_path_found": {"search": "PET-MAD relaxed 10 paths, towards 1 reversed state. The one that was kept, by its r²SCAN+rVV10 top, began as the route by the layered hexagonal structure, taken by single columns. It has 14 high summits in PET-MAD, of which r²SCAN+rVV10 refined 1.", "barrier_meV_per_formula_unit": {"r²SCAN+rVV10": 38.5, "r²SCAN": 38.8, "PBEsol": 33.0, "LDA": 31.9, "HSE06": 36.7}, "r²SCAN+rVV10": {"barrier_eV_per_cell": 1.85, "barrier_over_the_lowest_uniform_one": 0.29, "columns_at_the_top": {"under a fifth of the way": 8, "on their way": 4, "over four fifths of the way": 12}}, "top": {"r²SCAN+rVV10": {"a_A": 3.438, "c_A": 4.898, "c_over_a": 1.425, "mean_u": 0.5161, "least_and_most_buckling_of_a_column_A": [-0.59, 0.57], "volume_per_cation_site_A3": 25.07, "by_element": {"Al": {"coordination": 3.9, "bond_A": 1.917, "bader_charge_e": 2.48}, "Sc": {"coordination": 4.1, "bond_A": 2.108, "bader_charge_e": 1.88}, "Y": {"coordination": 4.3, "bond_A": 2.251, "bader_charge_e": 1.97}, "N": {"coordination": 3.6, "bond_A": 1.995, "bader_charge_e": -2.2}}, "mean_stress_in_the_plane_GPa": -0.5}, "gap_eV": {"r²SCAN+rVV10": 2.41, "HSE06": 3.17}}}, "changes": {"from": "Al0.67Sc0.33N with Y on 16.7% of the cation sites, as a (0001) film at 0% biaxial strain", "the barrier to uniform reversal by the layered hexagonal structure, in meV per formula unit": {"r²SCAN+rVV10": -43.4, "r²SCAN": -44.2, "PBEsol": -39.1, "LDA": -38.2, "HSE06": -43.1, "methods_agree_on_the_sign": "yes"}, "the barrier on the lowest free path found, in meV per formula unit": {"r²SCAN+rVV10": -7.1, "r²SCAN": -6.1, "PBEsol": -7.9, "LDA": -8.7, "HSE06": -6.4, "methods_agree_on_the_sign": "yes"}, "the polarisation that reverses by the layered hexagonal structure, in μC/cm²": {"r²SCAN+rVV10": -8.1, "r²SCAN": -7.7, "PBEsol": -9.3, "LDA": -9.9, "methods_agree_on_the_sign": "yes"}}, "r²SCAN+rVV10_structure_at_the_top_by_the_layered_hexagonal_structure": {"cell_A": [[10.314, 0.0, 0.0], [0.0, 11.91, 0.0], [0.0, 0.0, 9.195]], "fractional_positions": {"Al": "0.0009 0.0076 0.9899; 0.1656 0.2426 0.9822; 0.0013 0.1585 0.2187; 0.9954 0.0078 0.4694; 0.9959 0.1534 0.7396; 0.1638 0.9299 0.2302; 0.0019 0.5013 0.4727; 0.9980 0.6804 0.7346; 0.1585 0.9259 0.7294; 0.3392 0.1625 0.2252; 0.5003 0.4070 0.2368; 0.5110 0.2490 0.4728; 0.3366 0.5000 0.9823; 0.4922 0.7512 0.9849; 0.4986 0.9199 0.2172; 0.4920 0.7466 0.4727; 0.4965 0.9181 0.7428; 0.8435 0.2383 0.9955; 0.6678 0.1675 0.2163; 0.8333 0.2443 0.4605; 0.6740 0.1607 0.7443; 0.8317 0.9304 0.2226; 0.6658 0.4897 0.4678; 0.8404 0.9293 0.7384", "Sc": "0.1768 0.4071 0.2238; 0.0063 0.5001 0.9834; 0.1647 0.7618 0.9763; 0.1618 0.7638 0.4834; 0.3274 0.9982 0.9833; 0.4993 0.2484 0.9855; 0.3386 0.9935 0.4761; 0.3382 0.1597 0.7329; 0.5033 0.4049 0.7170; 0.3319 0.6713 0.2266; 0.3408 0.5035 0.4726; 0.3275 0.6752 0.7301; 0.6657 0.0019 0.9819; 0.8389 0.4034 0.2317; 0.8278 0.7662 0.9793; 0.6526 0.6687 0.2284", "Y": "0.1646 0.2363 0.4762; 0.1683 0.4172 0.7300; 0.9965 0.6749 0.2284; 0.6618 0.0105 0.4798; 0.8451 0.3984 0.7229; 0.6671 0.4921 0.9848; 0.8240 0.7570 0.4823; 0.6594 0.6688 0.7291", "N": "0.9986 0.0008 0.2240; 0.1706 0.2301 0.2212; 0.9790 0.1593 0.4678; 0.1592 0.4229 0.4728; 0.0009 0.0005 0.7362; 0.1517 0.2309 0.7372; 0.0047 0.1651 0.9921; 0.1821 0.4082 0.9853; 0.0065 0.4934 0.2220; 0.1732 0.7744 0.2299; 0.0022 0.6580 0.4833; 0.1527 0.9372 0.4760; 0.0004 0.5255 0.7342; 0.1520 0.7674 0.7293; 0.9957 0.6744 0.9791; 0.1523 0.9296 0.9842; 0.3355 0.0025 0.2278; 0.4996 0.2456 0.2251; 0.3627 0.1639 0.4798; 0.5102 0.4049 0.4741; 0.3306 0.9874 0.7319; 0.5178 0.2341 0.7343; 0.3247 0.1684 0.9782; 0.4817 0.4146 0.9807; 0.3493 0.4949 0.2348; 0.4929 0.7648 0.2211; 0.3333 0.6762 0.4773; 0.4978 0.8975 0.4767; 0.3470 0.5070 0.7216; 0.4878 0.7665 0.7377; 0.3357 0.6606 0.9812; 0.4962 0.9076 0.9842; 0.6611 0.0047 0.2232; 0.8376 0.2310 0.2236; 0.6710 0.1905 0.4675; 0.8417 0.4117 0.4687; 0.6639 0.9988 0.7397; 0.8366 0.2163 0.7339; 0.6800 0.1728 0.9930; 0.8509 0.3942 0.9835; 0.6599 0.4862 0.2364; 0.8140 0.7731 0.2251; 0.6395 0.6509 0.4695; 0.8468 0.9323 0.4781; 0.6679 0.4885 0.7201; 0.8446 0.7704 0.7378; 0.6525 0.6769 0.9846; 0.8441 0.9357 0.9838"}}, "run_times": ["one route's r²SCAN+rVV10 relaxations and elastic bands in our DFT code, with starts and steps from PET-MAD (96 atoms): 660 s on 8 vCPUs (AMD EPYC 9755).", "a search for paths with PET-MAD, and its r²SCAN+rVV10 saddles in our DFT code, 2 runs (96 atoms): 2,336 to 5,199 s each on 16 vCPUs (AMD EPYC 9755, Intel Xeon 6975P-C).", "r²SCAN+rVV10 single points in our DFT code, with a search for lower electronic states and Bader charges (96 atoms): 472 s on 8 vCPUs (AMD EPYC 9755).", "the phases, bands and saddle relaxed again in r²SCAN, in our DFT code, with steps from PET-MAD (96 atoms): 622 s on 8 vCPUs (AMD EPYC 9755).", "r²SCAN single points in our DFT code, with a search for lower electronic states (96 atoms): 294 s on 8 vCPUs (AMD EPYC 9755).", "the phases, bands and saddle relaxed again in PBEsol, in our DFT code, with steps from PET-MAD (96 atoms): 783 s on 8 vCPUs (AMD EPYC 9755).", "PBEsol single points in our DFT code, with a search for lower electronic states (96 atoms): 61 s on 8 vCPUs (AMD EPYC 9755).", "the phases, bands and saddle relaxed again in LDA, in our DFT code, with steps from PET-MAD (96 atoms): 601 s on 8 vCPUs (AMD EPYC 9755).", "LDA single points in our DFT code, with a search for lower electronic states (96 atoms): 68 s on 8 vCPUs (AMD EPYC 9755).", "HSE06 single points in our DFT code, with a search for lower electronic states (96 atoms): 64 s on one H100.", "r²SCAN+rVV10 single points in our DFT code, with a search for lower electronic states and Berry phases (96 atoms): 657 s on 8 vCPUs (AMD EPYC 9755).", "r²SCAN single points in our DFT code, with a search for lower electronic states and Berry phases (96 atoms): 686 s on 8 vCPUs (AMD EPYC 9755).", "PBEsol single points in our DFT code, with a search for lower electronic states and Berry phases (96 atoms): 145 s on 8 vCPUs (AMD EPYC 9755).", "LDA single points in our DFT code, with a search for lower electronic states and Berry phases (96 atoms): 118 s on 8 vCPUs (AMD EPYC 9755)."]}